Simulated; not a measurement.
{"formula": "GaAl3N4", "space_group": "Pm", "property": "core-level shift in X-ray photoemission", "of": {"line": "N 1s", "reference": "TiN, in space group 225"}, "method": {"name": "r²SCAN without spin–orbit coupling, with a core electron taken out of one atom in a supercell of 64 atoms, and the valence electrons relaxed (ΔSCF). Our own script subtracts the reference crystal's result", "program": "VASP 6.6.1, with our DFT code and pydefect 0.10.1 for a charged supercell's images", "known_error": "In our tests on 31 lines of mostly covalent crystals with a gap and no oxygen or halogen, it missed the measured shifts by 0.3 eV on average, usually too high, and by about 0.9 in diamond, AlN and ZnS, while in ionic oxides most shifts were about 1 eV too high."}, "notes": ["The hole leaves the supercell charged. The screening part includes a correction of +0.53 eV for its periodic images, with the electrons' permittivity of 4.4 to 4.6 that our DFT code gives in r²SCAN.", "Counted from the valence band's top, as the known error's measurements of such crystals are too, a shift tells as much of that top as of the atom's charge. Counted from the Fermi level, as most spectra are, the line would lie higher by up to that top's real distance from the conduction band. The top is r²SCAN's, whose error differs between kinds of state, so a small shift between two crystals with unlike tops may be the functional's.", "The sites of N are numbered as the structure lists them, and a value without a site is the mean over its atoms.", "A positive shift is a higher binding energy than the reference's. The initial-state part is from the level's depth in the ground state, and the screening part is positive where the hole is screened less well than in the reference. Satellites, vibrations and surfaces are left out.", "The level's depth is from the crystal's own cell, and the screening part from two runs of the supercell with the same settings, with the hole and without. There the hole's atom is a species of its own, and the others may have softer PAW files.", "The reference was calculated at its measured structure.", "The remaining notes are on the crystal's structure and ground state.", "The gap in r²SCAN is typically 20 to 30% too narrow, by our tests."], "values": {"binding_energy_from_the_valence_band_top_eV": 394.99, "binding_energy_shift_eV": -2.18, "initial_state_part_eV": -3.6, "screening_part_eV": 1.42, "binding_energy_from_the_valence_band_top_by_site_eV": {"N1": 395.02, "N2": 395.0, "N3": 394.97, "N4": 394.99}, "binding_energy_shift_by_site_eV": {"N1": -2.15, "N2": -2.17, "N3": -2.2, "N4": -2.18}, "initial_state_part_by_site_eV": {"N1": -3.57, "N2": -3.6, "N3": -3.75, "N4": -3.48}, "screening_part_by_site_eV": {"N1": 1.42, "N2": 1.42, "N3": 1.55, "N4": 1.3}, "counted_from": "the valence band's top", "reference_counted_from": "the Fermi level"}, "structure": {"cell": {"a": 5.038, "b": 3.125, "c": 5.411, "beta": 90.04}, "sites": [["Ga", "1a", 0, 0, 0], ["Al", "1a", 0.4985, 0, 0.3346], ["Al", "1b", 0.4988, 0.5, 0.8313], ["Al", "1b", 0.9992, 0.5, 0.4989], ["N", "1a", 0.3888, 0, 0.9999], ["N", "1a", 0.8761, 0, 0.3403], ["N", "1b", 0.3768, 0.5, 0.4991], ["N", "1b", 0.8741, 0.5, 0.8255]], "relaxed_in": "r²SCAN", "starting_structure": "a calculated one from the Materials Project"}, "ground_state": {"method": "r²SCAN", "program": "our DFT code", "energy_above_hull_meV_per_atom": 4, "magnetic_order": "none"}, "run_times": {"this_property": ["Our DFT code, r²SCAN DFPT permittivity and Born charges with their ground state (8 atoms, 108 k-points, 108-point k-mesh for the density and further k-points of its own for the field's response): 5 s on 16 vCPUs (AMD EPYC).", "pydefect, image-charge correction: 2 s on 4 vCPUs (AMD EPYC).", "Its runs, timed or not, include those on its reference."]}}